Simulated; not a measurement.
{"formula": "Hf2NiN", "space_group": "Cmcm", "property": "plasma frequency and Fermi velocity", "method": {"name": "r²SCAN", "program": "The DFT code and BoltzTraP2 26.3.1", "known_error": "In our tests on 28 metals, its plasma frequencies missed the measured ones by 13% in the median and were mostly too high, most of all in the magnets Fe and FeSn, at 1.7 and 2.6 times the measured."}, "notes": ["BoltzTraP2 interpolated the bands from 5880 irreducible k-points. The sums over the Fermi surface are at 300 K, without spin–orbit coupling. The plasma frequency is Drude's, unscreened. All electrons are taken to have one mean free path λ, which isn't calculated. Correlations that make electrons heavier are left out."], "values": {"plasma_frequency_eV": 4.61, "rms_fermi_velocity_1e5_m_per_s": 5.01, "resistivity_times_mean_free_path_1e-16_ohm_m2": 12.6, "lowest_plasma_frequency_eV": 2.2, "highest_plasma_frequency_eV": 5.69, "resistivity_times_mean_free_path_along_best_axis_1e-16_ohm_m2": 8.42, "resistivity_times_mean_free_path_along_worst_axis_1e-16_ohm_m2": 46.1}, "structure": {"cell": {"a": 3.314, "b": 19.733, "c": 3.39}, "sites": [["Hf", "4c", 0, 0.0831, 0.25], ["Hf", "4c", 0, 0.3052, 0.25], ["Ni", "4c", 0, 0.4573, 0.25], ["N", "4c", 0, 0.1949, 0.25]], "relaxed_in": "r²SCAN", "starting_structure": "a calculated one from the Alexandria database"}, "ground_state": {"method": "r²SCAN", "program": "dft", "energy_above_hull_meV_per_atom": 74, "magnetic_order": "none"}, "notes_on_the_results": {"notes": ["The plasma frequency is 5.69 eV along a, 5.13 along c and 2.20 along b, with a root mean square of 4.61. On their own k-mesh, these sums have 0.45 states per eV and atom at the Fermi level.", "The resistivity times λ is 8.42 × 10⁻¹⁶ Ω m² along a, 10.2 along c and 46.1 along b, with a harmonic mean of 12.6."]}, "run_times": {"this_property": ["r²SCAN single point with band energies (8 atoms, 480 k-points, bands at 128 k-points): 39 s on 4 vCPUs (Intel Xeon).", "r²SCAN single point with band energies, 12 runs (8 atoms, 480 k-points): from 16 s (bands at 320 k-points) to 37 s (bands at 1,470 k-points) on 16 vCPUs (Intel Xeon), summing to 4.9 min.", "BoltzTraP2, band interpolation and Boltzmann transport, 4 runs (8 atoms, 5 bands): from 4 s (128 irreducible k-points) to 24 s (2,115 irreducible k-points) on 4 vCPUs (AMD EPYC), summing to 39 s.", "BoltzTraP2, band interpolation and Boltzmann transport (8 atoms, 5 bands, 5,880 irreducible k-points): 2.2 min on 32 vCPUs (AMD EPYC).", "Together these used 2.6 vCPU-hours."]}}